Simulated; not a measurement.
{"formula": "LiGaO2", "space_group": "Pna2_1", "property": "electric field gradients and quadrupole couplings", "method": {"name": "r²SCAN", "program": "our DFT code", "known_error": "In our tests on 74 crystals, 83 quadrupole couplings of various elements lay typically 10% from the measured ones, and within 25% four times in five, though small ones can be far off."}, "notes": ["The gradients are for atoms at rest. Vzz is the tensor's principal value of largest size. A coupling is the size of eQVzz/h, for the isotope's tabulated quadrupole moment Q (Stone, IAEA, INDC(NDS)-0833, 2021). A site's number counts its element's sites in the structure's order.", "The remaining notes are on the crystal's structure and ground state.", "The gap in r²SCAN is typically 20 to 30% too narrow, by our tests."], "caution": "Some of these results are doubtful; see the notes after them.", "values": {"sites": {"Li": {"Vzz_1e21_V_per_m2": -0.043, "asymmetry": 0.5, "isotope": "7Li", "quadrupole_coupling_size_MHz": 0.042, "highest_NQR_line_MHz": 0.022}, "Ga": {"Vzz_1e21_V_per_m2": -1.26, "asymmetry": 0.29, "Vzz_axis": "along a", "isotope": "69Ga", "quadrupole_coupling_size_MHz": 5.22, "highest_NQR_line_MHz": 2.65}, "O1": {"Vzz_1e21_V_per_m2": 6.4, "asymmetry": 0.97, "isotope": "17O", "quadrupole_coupling_size_MHz": 3.96, "highest_NQR_line_MHz": 1.05}, "O2": {"Vzz_1e21_V_per_m2": 6.71, "asymmetry": 0.91, "isotope": "17O", "quadrupole_coupling_size_MHz": 4.15, "highest_NQR_line_MHz": 1.11}}}, "structure": {"cell": {"a": 5.395, "b": 6.351, "c": 5.008}, "sites": [["Li", "4a", 0.0821, 0.1244, 0], ["Ga", "4a", 0.0827, 0.6261, -0.0043], ["O", "4a", 0.0699, 0.6133, 0.6259], ["O", "4a", 0.0912, 0.1375, 0.6052]], "relaxed_in": "r²SCAN", "starting_structure": "a measured one from the Crystallography Open Database"}, "measured": ["The measured quadrupole coupling of its Ga atoms is 6.17 MHz, for ⁶⁹Ga, by solid-state NMR, on a powder (Ash and Grandinetti, Magnetic Resonance in Chemistry, 2006).", "The measured asymmetry of the field gradient of its Ga atoms is 0.37, by solid-state NMR, on a powder (Ash and Grandinetti, Magnetic Resonance in Chemistry, 2006)."], "ground_state": {"method": "r²SCAN", "program": "our DFT code", "energy_above_hull_meV_per_atom": 0, "magnetic_order": "none"}, "notes_on_the_results": {"notes": ["By Löwdin's projections, Ga's p orbital along the axis of Vzz holds 0.44 electrons, and the two across it 0.43 each on average. These counts move charge from anions to cations, so they compare only between sites with like neighbours, and to about 0.03 electron. In our tests an imbalance of under 0.2 electron followed the gradient poorly.", "Where the asymmetry is near 1, Vzz's sign and axis say little.", "The remaining notes are on the crystal's structure and ground state.", "Only estimates put some other structures of this formula higher, so one may still be lower. They rest partly on a stored DFT result in ABINIT's r²SCAN, shifted by a fit to the scale of our DFT code's r²SCAN, and partly on a structure that a learned potential relaxed, and DFT didn't."]}, "run_times": {"this_property": ["Our DFT code, r²SCAN single point with electric field gradients (16 atoms, 240 k-points): 13 s on 4 vCPUs (AMD EPYC).", "Our DFT code, r²SCAN single point (16 atoms, 240 k-points): 16 s on 4 vCPUs (AMD EPYC).", "Together these used 1.9 vCPU-minutes."]}}